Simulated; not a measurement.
{"formula": "HfMnAl2", "space_group": "Cmcm", "property": "orbital make-up of the electronic states", "method": {"name": "r²SCAN, with Löwdin's projections of the states", "program": "our DFT code", "known_error": "In our tests on 61 crystals, our DFT code and VASP agreed within 0.05 eV on a centre and 1 point on a share nine times in ten, but another choice of orbitals often changes a share by 10 to 60% of itself, and typically moves a centre by 0.1 eV, or by 0.3 for an early metal's d and 0.7 for a metal's p."}, "notes": ["Our DFT code projects the states on free atoms' orbitals, made orthogonal by Löwdin's method, and our own script averages over energy, so counts and shares are approximate.", "A shell's centre is the mean energy of the middle 80% of its filled states, over all its element's atoms, and its marks are the means around their 10% and 90% points. Its count includes its share of the bonds, so a formally empty shell has one too.", "Energies are from the Fermi level, and states are counted down to −12 eV, or −17 for Hf 5d and Al 3p. A shell may have gaps between its marks, so its centre is a mean and needn't be a level. Weight in a distant band can pull a mark far out, and the centre too.", "Densities of states are of both spins, and are converged to about 5%, except beside narrow peaks and in dips. Those at the Fermi level are averaged over about 0.1 eV, so beside a steep edge they take in its tail.", "The rest of the states lies in shells that aren't named, such as most elements' outer s, or in no orbital, as between the atoms. Most metals' empty p shells aren't projected on, so their neighbours' counts and shares take in part of that weight.", "These states are calculated without spin–orbit coupling, which would split Hf 5d.", "The remaining notes are on the crystal's structure and ground state.", "r²SCAN can give a metal moments that are too large, or that the real one lacks, and can choose the wrong order."], "values": {"filled_shells": {"Hf 5d": {"electrons_per_atom": 3.1, "centre_eV": -2.35, "lower_mark_eV": -5.7, "upper_mark_eV": -0.7}, "Mn 3d": {"electrons_per_atom": 5.8, "centre_eV": -2.9, "lower_mark_eV": -4.3, "upper_mark_eV": -1.1}, "Al 3p": {"electrons_per_atom": 2.4, "centre_eV": -3.4, "lower_mark_eV": -7.0, "upper_mark_eV": -1.1}}, "states_at_the_fermi_level_per_eV_per_atom": 0.26, "mean_states_per_eV_per_atom_in_ranges_from_the_fermi_level": {"−1.5 to 0 eV": 0.55, "−0.3 to 0 eV": 0.26, "0 to 0.3 eV": 0.37, "0 to 1.5 eV": 0.72}, "shares_at_the_fermi_level_percent": {"Mn 3d": 37, "Hf 5d": 35, "Al 3p": 17, "the rest": 10}, "states_at_the_fermi_level_per_eV_per_atom_of_its_element": {"Hf 5d": 0.36, "Mn 3d": 0.39, "Al 3p": 0.089}}, "structure": {"cell": {"a": 4.144, "b": 9.777, "c": 6.523}, "sites": [["Hf", "4c", 0, 0.0742, 0.25], ["Mn", "4c", 0, 0.791, 0.25], ["Al", "8f", 0, 0.3686, 0.0525]], "relaxed_in": "r²SCAN", "starting_structure": "a calculated one from the Alexandria database"}, "ground_state": {"method": "r²SCAN", "program": "our DFT code", "energy_above_hull_meV_per_atom": 89, "magnetic_order": "ferromagnetic"}, "notes_on_the_results": {"notes": ["Within 1.5 eV of the Fermi level the density of states, per eV and atom and averaged over about 0.1 eV, is highest (1.06) at +1.05 eV. It stays above half of that from +0.28 to +1.33 eV. Within 1.5 eV of the Fermi level it is lowest (0.24) at −0.30 eV."]}, "run_times": {"this_property": ["Our DFT code, r²SCAN single point with density of states (8 atoms, 486 k-points, 2,890-point k-mesh for the density of states, spin-polarised): 60 s on 16 vCPUs (AMD EPYC)."]}}